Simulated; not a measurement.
{"formula": "La2MgIrO6", "space_group": "R-3", "property": "magnetic moments under pressure", "method": {"name": "r²SCAN, from cells of slightly less and more volume with the shape and atoms relaxed, at 0 K", "program": "The DFT code (and the DFT code for the ground state's spin–orbit coupling)", "known_error": "In our tests of r²SCAN on three strongly magnetic metals, the net moment's fall with pressure was within 12% of the measured one in two of them, but three times too small in YFe₂, and in 29 crystals whose d ln m/d ln V was 1 or more, another meta-GGA found no magnetic order in half, and typically differed by a factor of two in the rest."}, "notes": ["The remaining notes are on the crystal's structure and ground state.", "The ground state's two gaps alone don't show whether spin–orbit coupling has inverted the bands.", "Without a U, r²SCAN can turn an insulating oxide or halide with moments into a metal.", "The magnetic orders were compared without spin–orbit coupling, which is strong on Ir, and can change which is lowest.", "r²SCAN can give a metal moments that are too large, or that the real one lacks, and can choose the wrong order."], "caution": "Some of these results are doubtful; see the notes after them.", "values": {"log_moment_slope_with_log_volume": null, "hydrostatic_bulk_modulus_GPa": 166}, "structure": {"cell": {"a": 5.669, "c": 13.288}, "sites": [["La", "6c", 0, 0, 0.2511], ["Mg", "3a", 0, 0, 0], ["Ir", "3b", 0, 0, 0.5], ["O", "18f", 0.0019, 0.4247, 0.2489]], "relaxed_in": "r²SCAN", "starting_structure": "a calculated one from the Alexandria database"}, "ground_state": {"method": "r²SCAN", "program": "The DFT code, and the DFT code for spin–orbit coupling, in r²SCAN's locally collinear form", "energy_above_hull_meV_per_atom": 7, "magnetic_order": "ferromagnetic", "kind_of_order_is_decided_in_this_method": false}, "notes_on_the_results": {"notes": ["With 2% less and more volume (steps of 0.02 in ln V), and the shape and atoms relaxed, in the same magnetic order, the pressure changes by +3.47 and −3.16 GPa, which is a bulk modulus of 166 GPa. Each 1% of volume changes a by 0.30% and c by 0.40%.", "Its elastic constants didn't settle whether the structure is mechanically stable, and these results are for it with its symmetry kept.", "Spin–orbit coupling may invert the bands, and these values, which leave it out, could then be far off.", "The remaining notes are on the crystal's structure and ground state.", "The crystal lies 7 meV per atom above another structure of this formula, one from the Materials Project in space group P2_1/c.", "The magnetic order is undecided, since the lowest states are too close to rank with confidence.", "A distortion to a lower symmetry strains the crystal by up to 1.0% and shifts atoms by up to 0.05 Å, which is averaged out in the structure that is given.", "Spin–orbit coupling takes the ground state's largest spin moment from 0.47 to 0.06 μB.", "The run with the coupling has a gap of 0.18 eV, and the ground state has none without it, where one under 0.05 eV counts as none. The spins' common axis was held where it started, and another may be lower in energy.", "With spin–orbit coupling, Ir's spin density can point many ways within each atom, and r²SCAN has no unique form for that. The run with it takes the locally collinear form, which follows the spin's direction at each point. The gap and Ir's spin can depend strongly on that choice, and on the code. The projected form, which is the DFT code's default and takes only the spin along one axis, tends to give narrower gaps, and the multicollinear form wider ones. None is known to be the most accurate."]}, "run_times": {"this_property": ["r²SCAN relaxation in a fixed cell, 11 runs (10 atoms, 9×9×9 k-mesh, spin-polarised): from 41 s (1 step) to 2.2 min (7 steps) on 16 vCPUs (AMD EPYC), summing to 17 min."]}}